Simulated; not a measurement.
{"formula": "LiLaF4", "space_group": "I4_1/a", "property": "relaxed structure and formation energy", "method": {"name": "r²SCAN", "program": "dft", "known_error": "On oxides and halides in our tests, it missed measured formation enthalpies by 0.07 eV per atom and volumes by 1% on average. Its competing phases and elements may have used any of our builds. Put on one zero, their energies agreed within 0.13 meV per atom in nine of ten, but about one magnetic run in fifty ended in another state."}, "notes": ["A learned potential took the relaxation's first steps, and DFT finished it. No distortion of lower symmetry was looked for, except any that an order of spins or orbitals brings, so the crystal may be unstable against one.", "The hull is built from a list of measured and predicted phases of these elements, in the same method. Most of those were relaxed by a learned potential and then loosely by DFT, which in a few left the potential's cell as it was.", "The formation energy is relative to bcc Li, double hcp La and F₂ molecules.", "The gap of a halide in r²SCAN is typically 25 to 35% too narrow, by our tests."], "caution": "Some of these results are doubtful; see the notes after them.", "values": {"formation_energy_eV_per_atom": -4.02, "energy_above_hull_meV_per_atom": 43, "cohesive_energy_eV_per_atom": 5.52, "band_gap_eV": 7.56, "gap_is_direct": false, "least_direct_gap_eV": 7.59, "density_g_per_cm3": 4.48, "volume_Å3_per_atom": 13.7, "magnetic_order": "none", "dimensions_of_bonding": 3, "is_polar": false, "nearest_neighbours_Å": {"Li–F": 1.89, "La–F": 2.4}, "neighbours": {"Li": "4 F at 1.89 Å [LiF₄ tetrahedron, angles 104 to 122°]", "La": "8 F (4 at 2.40 and 4 at 2.46 Å) [LaF₈ triangular dodecahedron]", "F": "1 Li at 1.89 Å and 2 La at 2.40 and 2.46 Å"}, "shortest_distances_of_other_pairs_Å": {"Li–La": 3.76, "Li–Li": 3.94, "La–La": 3.94}, "lowest_mixture_of_other_formulas": [{"formula": "LaF3", "space_group": "P-3c1", "share_of_atoms": 0.667, "formation_energy_eV_per_atom": -4.508, "structure_is_from": "the Materials Project"}, {"formula": "LiF", "space_group": "Fm-3m", "share_of_atoms": 0.333, "formation_energy_eV_per_atom": -3.171, "structure_is_from": "the Materials Project"}], "energy_above_that_mixture_meV_per_atom": 43}, "structure": {"origin_choice": 2, "cell": {"a": 5.313, "c": 11.644}, "sites": [["Li", "4a", 0, 0.25, 0.125], ["La", "4b", 0, 0.25, 0.625], ["F", "16f", 0.1503, 0.0228, 0.7957]], "relaxed_in": "r²SCAN", "before_relaxation": {"source": "a calculated one, made by putting other elements into a structure from the Materials Project or the Crystallography Open Database and relaxing it with the learned potential PET-OMat", "space_group": "I4_1/a", "origin_choice": 2, "cell": {"a": 5.385, "c": 11.652}, "sites": [["Li", "4a", 0, 0.25, 0.125], ["La", "4b", 0, 0.25, 0.625], ["F", "16f", 0.1546, 0.0247, 0.7958]]}}, "notes_on_the_results": {"notes": ["Through its 4 F, Li shares corners with 8 La. Through its 8 F, La shares edges with 4 La, and corners with 8 Li.", "Learned potentials relaxed some other structures of this formula and put them higher, and DFT didn't calculate them, so one may still be lower. The nearest is in space group Pnma, and is estimated to lie about 35 meV per atom higher.", "The relaxed crystal is itself among the listed phases, one built by analogy with a form of LiYF₄.", "No moments survive from a start with parallel spins.", "The band gap is indirect, from Γ to a point near k = (0.4, 0.21, 0). The least direct gap lies at a point near k = (0.21, 0.01, 0). Here k is in the reciprocal axes of the conventional cell."]}, "run_times": {"relaxation_and_ground_state": ["r²SCAN single point, 2 runs (12 atoms): 6 s (75 k-points, spin-polarised) and 8 s (245 k-points) on 4 vCPUs.", "r²SCAN relaxation (12 atoms, 75 k-points, 4 steps): 5 s on 4 vCPUs (AMD EPYC 9R45).", "r²SCAN single point with band energies, 2 runs (12 atoms, 75 k-points): 5 s (bands at 28 k-points) and 7 s (bands at 81 k-points) on 4 vCPUs (AMD EPYC).", "Together these used 2.1 vCPU-minutes."]}}